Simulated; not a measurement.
{"formula": "V2Ru3In", "space_group": "P4/mmm", "property": "electric field gradients and quadrupole couplings", "method": {"name": "r²SCAN", "program": "dft", "known_error": "In our tests on 74 crystals, none a known magnet or with a U, 83 quadrupole couplings lay typically 10% from the measured ones, but small ones can be far off, and in four salts with nearly degenerate d orbitals Fe's Mössbauer splittings were mostly 1.6 to 3 times too large."}, "notes": ["The gradients are for atoms at rest. Vzz is the tensor's principal value of largest size. A coupling is the size of eQVzz/h, for the isotope's tabulated quadrupole moment Q (Stone, IAEA, INDC(NDS)-0833, 2021). A site's number counts its element's sites in the structure's order.", "Spin–orbit coupling is left out, which can move the gradients at and beside In. In our tests it moved some heavy elements' by next to nothing, and Bi's in Bi₂Se₃ by over half.", "The gradients are those of the magnetic state, whose order, uneven filling of the orbitals or slight distortion can give a site a gradient or an asymmetry that the structure's symmetry forbids. Where it makes a site's atoms differ, the largest is given. An NQR line leaves out the hyperfine field of that order, which would split it."], "caution": "Some of these results are doubtful; see the notes after them.", "values": {"sites": {"V": {"Vzz_1e21_V_per_m2": 1.28, "asymmetry": 0.0, "isotope": "51V", "quadrupole_coupling_size_MHz": 1.61, "highest_NQR_line_MHz": 0.344}, "Ru1": {"Vzz_1e21_V_per_m2": -1.44, "asymmetry": 0.0, "isotope": "101Ru", "quadrupole_coupling_size_MHz": 16.0, "highest_NQR_line_MHz": 4.79}, "Ru2": {"Vzz_1e21_V_per_m2": -0.51, "asymmetry": 0.0, "isotope": "101Ru", "quadrupole_coupling_size_MHz": 5.69, "highest_NQR_line_MHz": 1.71}, "In": {"Vzz_1e21_V_per_m2": -6.22, "asymmetry": 0.0, "Vzz_axis": "along c", "isotope": "115In", "quadrupole_coupling_size_MHz": 116, "highest_NQR_line_MHz": 19.3}}}, "structure": {"cell": {"a": 3.012, "c": 9.566}, "sites": [["V", "2g", 0, 0, 0.1598], ["Ru", "1c", 0.5, 0.5, 0], ["Ru", "2h", 0.5, 0.5, 0.2994], ["In", "1b", 0, 0, 0.5]], "relaxed_in": "r²SCAN", "starting_structure": "a calculated one from the Alexandria database"}, "ground_state": {"method": "r²SCAN", "program": "dft", "energy_above_hull_meV_per_atom": 0, "magnetic_order": "ferromagnetic", "kind_of_order_is_decided_in_this_method": false}, "notes_on_the_results": {"notes": ["By Löwdin's projections, In's p orbital along the axis of Vzz holds 0.88 electrons, and the two across it 0.73 each on average. These counts move charge from anions to cations, so they compare only between sites with like neighbours, and to about 0.03 electron. In our tests an imbalance of under 0.2 electron followed the gradient poorly.", "At V, Ru1 and Ru2, a coarser mesh of k-points may change the gradient by up to a quarter, or by 0.04 × 10²¹ V/m² where it is small.", "The remaining notes are on the crystal's structure and ground state.", "The magnetic order is undecided, since the lowest states are too close to rank with confidence. DFT often gives a metal weak moments that the real one lacks, so this one's may not be real."]}, "run_times": {"this_property": ["r²SCAN single point with electric field gradients, 2 runs (6 atoms, spin-polarised): 35 s (2,250 k-points) and 55 s (4,332 k-points) on 16 vCPUs (AMD EPYC).", "r²SCAN single point (6 atoms, 1,024 k-points, spin-polarised): 72 s on 4 vCPUs (AMD EPYC).", "Together these used 29 vCPU-minutes."]}}